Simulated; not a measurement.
{"formula": "Ca(OH)2", "space_group": "P2_1/c", "property": "lattice thermal conductivity", "of": {"temperature_K": 300}, "method": {"name": "the phonons' Boltzmann equation with three-phonon, four-phonon and isotope scattering, and wave-like tunnelling between branches, on forces from r²SCAN", "program": "The DFT code, phono3py 4.13 and FourPhonon 1.3, with our own scripts for the force constants", "known_error": "In our tests near 300 K, some in PBEsol, crystals that were too anharmonic for this method or had imaginary modes came out at 0.3 to 4 times the measured value."}, "notes": ["The crystal is taken as perfectly ordered, and any mixing of its elements on one kind of site, as in a solid solution, would usually lower the conductivity, and greatly if their masses differ widely.", "An element's sites are numbered in the order in which the structure lists them.", "Wavevectors q are in the reciprocal axes of the conventional cell.", "The remaining notes are on the crystal's structure and ground state.", "A real form can lie above another if it is made at high pressure or temperature. DFT can also misrank two forms, as r²SCAN puts rutile above anatase, and hcp Co above bcc.", "The gap in r²SCAN is typically 20 to 30% too narrow, by our tests."], "caution": "Some of these results are doubtful; see the notes after them.", "structure": {"cell": {"a": 5.416, "b": 6.056, "c": 5.969, "beta": 104.41}, "sites": [["Ca", "4e", 0.1873, 0.0701, 0.3122], ["O", "4e", 0.0928, 0.739, 0.5051], ["O", "4e", 0.4267, 0.1224, 0.7213], ["H", "4e", 0.2747, 0.723, 0.5767], ["H", "4e", 0.3677, 0.5002, 0.2976]], "relaxed_in": "r²SCAN", "starting_structure": "a calculated one from the Materials Project"}, "values": {"conductivity_W_per_m_K": null}, "ground_state": {"method": "r²SCAN", "program": "dft", "energy_above_hull_meV_per_atom": 20, "magnetic_order": "none"}, "notes_on_the_results": {"notes": ["The conductivity isn't settled, since the calculation gives its phonons a mean width of 11.6% of their frequencies, which is too wide for the method, whose limit is 8%. That width may be the method's error, since the crystal has stiff bonds, with phonons up to 3738 cm⁻¹, and where such bonds swing, as in a molecular ion, this method can overstate four-phonon scattering. Without four-phonon scattering, whose calculated rates are unsure once they are so high, the mean width would be 2.2%. The fitted force constants give no imaginary phonon.", "The solution itself came to 3.78 W/(m K), as a mean over directions. That and the figures below may be far off, and count as no values. In our tests, crystals that were too anharmonic mostly came out at 0.4 to 0.9 times their measured conductivities, but CuI at 4 times. The force constants were fitted to the forces in 70 randomly displaced supercells, with Born charges found by perturbation theory with r²SCAN.", "By direction, the solution came to 3.84 W/(m K) along a, 3.74 along b and 3.57 along c, and its principal values are 3.39, 3.74 and 4.21. The lowest lies 28° from c.", "The heat capacity is 2.72 MJ/(m³ K). In displacements as large as classical thermal motion's, the cubic forces are 22% of the harmonic ones. The strongest bonds set that figure, which says little of a loosely held atom. Over all the modes, most of which carry little heat, the phonons' widths are on average 11.6% of their frequencies, and would be 2.2% without four-phonon scattering. Four-phonon collisions make 20% of the scattering of those that carry the heat.", "Half of the heat is carried by phonons below 76 cm⁻¹, and nine tenths below 209, in a spectrum that reaches 3738 and whose widest gap runs from 1062 to 3467. Half is carried by free paths of over 13 nm, in modes that hold 0.92% of the heat capacity. Half is carried by phonons that are faster than 3.6 km/s, and half by those that live longer than 3.2 ps. These medians follow whichever modes still carry the heat, so more scattering can raise them.", "By frequency, in steps of 50 cm⁻¹ from zero, the shares of the heat are 21, 46, 17, 5, 4 and 4%, with 3% above 300. By branch, counted from the lowest at each wavevector, the first 6 carry 28, 28, 23, 3, 2 and 1%, and the other 54 together 15%.", "These are the 8 modes with the largest shares of the heat on this mesh of 343 wavevectors, each with its number of equivalent wavevectors, its frequency, speed and lifetime, and their joint share: branch 3 at q = (1/7, 0, 0), ×2, 62 cm⁻¹, 6.8 km/s, 11 ps, 4.5%; branch 2 at q = (0, 0, 1/7), ×2, 31 cm⁻¹, 4.7 km/s, 20 ps, 3.6%; branch 1 at q = (1/7, 0, −1/7), ×2, 42 cm⁻¹, 5.3 km/s, 12 ps, 3.0%; branch 1 at q = (0, 1/7, 1/7), ×4, 43 cm⁻¹, 4.2 km/s, 11 ps, 2.7%; branch 3 at q = (1/7, 1/7, 0), ×4, 77 cm⁻¹, 6.0 km/s, 3.9 ps, 2.0%; branch 3 at q = (0, 1/7, 0), ×2, 54 cm⁻¹, 6.7 km/s, 5.7 ps, 2.0%; branch 3 at q = (0, 0, 1/7), ×2, 53 cm⁻¹, 6.1 km/s, 6.3 ps, 1.9%; branch 2 at q = (1/7, 1/7, −1/7), ×4, 53 cm⁻¹, 4.0 km/s, 8.5 ps, 1.9%. The modes nearest Γ also stand for the longer waves that the mesh misses, so their shares, and those of the lowest frequencies, depend on the mesh. The four-phonon rates are sampled at random, so the lifetime and share of a mode that is scattered mostly that way can be far off.", "It would be 25% higher without four-phonon scattering, the same with one isotope of each element, and the same by relaxation times. Tunnelling between modes gives 26% of it, or 1.00 W/(m K), which is left out of the shares of the heat above. Our own correction for the longest sound waves, which phono3py's mesh samples poorly, gives 12% of the conductivity. In grains of 100 nm, whose walls scatter every phonon, it is 3.25 W/(m K), or 86% as much. That includes 1.00 W/(m K) of tunnelling, which was calculated again with the walls' scattering added to the modes' widths. Of the heat in those grains, tunnelling aside, half is carried below 87 cm⁻¹ and nine tenths below 228, and the lowest three branches carry 75%. With tunnelling, the conductivity within such a grain is 3.15 W/(m K) along a, 3.36 along b and 3.15 along c. Tunnelling isn't calculated again for the mean values without four-phonon scattering and with one isotope of each element, but is held at 1.00 W/(m K).", "By the fitted force constants, the lowest optical mode at Γ is 121 cm⁻¹, with 52% of its kinetic energy on Ca and 45% on O (28% on O2 and 18% on O1); and the lowest mode of the waves that double the cell, at q = (1/2, 0, 0), is 78 cm⁻¹, moving the atoms mostly along c, with 65% of its kinetic energy on Ca and 33% on O (30% on O1). A mode can be low because its atoms are heavy, so these shares needn't show which atom is held most loosely.", "At 300 K its phonons are strongly damped. Heat then also shifts their frequencies, which is left out, and can change the value by a third or more. The widths and the four-phonon share may be too high, and the conductivity too low, since the crystal has stiff bonds, with phonons up to 3738 cm⁻¹, and where such bonds swing, as in a molecular ion, this method can overstate four-phonon scattering. Hydrogen's zero-point motion is large, and its effect on the force constants is left out. In our test, r²SCAN gave LiH 1.5 times its measured conductivity, and NaH 3 times a pressed pellet's.", "A separate calculation of its harmonic spectrum, by frozen waves, found no imaginary mode at its own wavevectors.", "The remaining notes are on the crystal's structure and ground state.", "The crystal lies 20 meV per atom above another structure of this formula, a measured one (COD 1001769) in space group P-3m1."]}, "run_times": {"this_property": ["Drawing of randomly displaced supercells: 2 s on 4 vCPUs (AMD EPYC).", "r²SCAN single point, 58 runs: from 4 s (60 atoms, 2×2×2 k-mesh) to 12 s (100 atoms, 2×2×2 k-mesh) on 16 vCPUs, summing to 7.6 min.", "r²SCAN single point, 16 runs: from 9 s (60 atoms, 4 k-points) to 16 s (80 atoms, 4 k-points) on 4 vCPUs (AMD EPYC), summing to 3.1 min.", "r²SCAN DFPT permittivity and Born charges with their ground state (20 atoms, 48 k-points, further k-points of its own for the field's response): 14 s on 16 vCPUs (AMD EPYC).", "phono3py and FourPhonon, phonon Boltzmann transport with three-phonon scattering and randomly sampled four-phonon processes, after a fit of force constants to given forces (20 atoms, 343 three-phonon q-points): 6.4 min on 16 vCPUs (AMD EPYC).", "Together these used 4.0 vCPU-hours."]}}